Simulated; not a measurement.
{"formula": "BaAl2Si2", "space_group": "Cmcm", "property": "surface energy and work function", "of": {"face": "(0 1 0)", "termination": "Ba, with 2 Al at 0.39 Å beneath it as cut"}, "method": {"name": "r²SCAN on a slab", "program": "dft", "known_error": "In our r²SCAN tests, work functions were 0.2 eV too low on average and up to 0.7 (37 faces of 16 crystals), and five elements' mean surface energies within 21% of measurement; compounds' are untested."}, "notes": ["The surface stress is rough: in our test on one face of a metal, it went from 0.8 to 1.9 N/m with the mesh and the thickness.", "The cut breaks 18.0 Ba–Al (3.82 Å), 9.0 Ba–Si (3.31 Å) and 4.5 Al–Al (2.72 Å) bonds per nm², for the two new faces together.", "The slab is bare and stoichiometric. A learned potential (PET-OMat) chose its cut and starting positions, from which r²SCAN relaxed it. A reconstruction may have been missed, and no other thickness was tried.", "The remaining notes are on the crystal's structure and ground state.", "A real form can lie above another if it is made at high pressure or temperature. DFT can also misrank two forms, as r²SCAN puts rutile above anatase, and hcp Co above bcc."], "structure": {"cell": {"a": 4.323, "b": 10.796, "c": 10.269}, "sites": [["Ba", "4c", 0, 0.0854, 0.25], ["Al", "8f", 0, 0.3783, 0.0338], ["Si", "8f", 0, 0.2005, 0.6331]], "relaxed_in": "r²SCAN", "starting_structure": "a calculated one from the Materials Project", "slab": {"atoms": 30, "thickness_A": 16.2, "surface_cell": {"a": 4.32, "b": 10.27, "gamma": 90.0}}}, "values": {"surface_energy_J_per_m2": 0.82, "work_function_eV": 3.25, "tensile_surface_stress_averaged_over_directions_N_per_m": 0.2, "outer_atoms_move_out_from_slab_middle_A": {"Ba": -0.15}}, "ground_state": {"method": "r²SCAN", "program": "dft", "energy_above_hull_meV_per_atom": 64, "magnetic_order": "none"}, "notes_on_the_results": {"notes": ["The remaining notes are on the crystal's structure and ground state.", "The crystal lies 64 meV per atom above another structure of this formula, a measured one (COD 4308097) in space group Pnma."]}, "run_times": {"this_property": ["The learned potential PET-OMat, first guess at the structure, which DFT may not use (10 atoms): 10 s on 4 vCPUs (AMD EPYC).", "The learned potential PET-OMat, screening and relaxations of candidate slabs, 3 runs (at most 112 atoms): from 36 s (1 face) to 4.0 min (14 faces) on 16 vCPUs (AMD EPYC), summing to 5.2 min.", "r²SCAN relaxation in a fixed cell, 4 runs (cell with vacuum): from 30 s (30 atoms, 36 k-points, 6 steps) to 71 s (40 atoms, 35 k-points, 6 steps) on 16 vCPUs, summing to 3.2 min.", "r²SCAN single point, 8 runs: from 11 s (10 atoms, 1,080 k-points) to 2.2 min (50 atoms, 36 k-points, cell with vacuum) on 16 vCPUs (Intel Xeon), summing to 7.1 min.", "Together these used 4.1 vCPU-hours.", "These runs were for 4 cuts of its faces together."]}}